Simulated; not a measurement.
{"material": "Au₇In₃ with Ag on 21 of 42 Au sites", "family": "alloyed compounds of solder joints and wire bonds", "design": {"compound": "Au7In3", "pad_additive": "Ag", "pad_percent": 50, "solder_additive": "none", "solder_percent": 20}, "formula": "Au7Ag7In6", "started_from": "a measured structure of the plain compound (Journal of the Less Common Metals, 1975; Crystallography Open Database 1510587)", "space_group_of_that_start": "P-3", "method": "r²SCAN, at 0 K, with the cell and atoms relaxed and without spin–orbit coupling", "check_against_measurements": {"summary": "For plain compounds the change of volume passed its check against diffraction, where differences between two missed by 1.6 percentage points (root mean square, 106 crystals), or 2.1 for those of Fe and Co (19). So did an additive's effect on it in alloys without Fe or Co, missing by 0.8 in 10 series. The heat was compared with calorimetry on 52 crystals, and on 11 additions, whose effects it missed by 3.7 kJ for each mole of atoms, against a bar of 2.5, and the energy above rivals is unchecked.", "properties": {"change of volume": {"bar": "missed, with an error in an additive's effect of 1.01 percentage points in alloys with Fe or Co, the only ones that missed, against a bar of 1 and 1.7 for predicting no change", "least_change_taken_as_resolved": "2.2 percentage points"}, "heat of reaction": {"bar": "missed, with an error in a change of 11 kJ for each mole of atoms, against a bar of 8 and 27 for predicting no change", "least_change_taken_as_resolved": "11.1 kJ/mol of atoms"}}}, "warnings": "The compound is in the lowest of the ordered structures that were tried, which isn't always the one that is known, and it may form only when hot or under pressure. Most measured compounds of Cu, Ni, Fe and Co give out more heat than is calculated, so a positive heat needn't mean that one doesn't form. The rivals are the elements and a list of binary compounds, calculated in the same way, with no solid solutions or ternary compounds. Phonons aren't tested.", "volume_change_on_forming_from_the_solid_elements_percent": -5.57, "heat_of_formation_kJ_per_mole_of_atoms": -14.38, "energy_above_its_rivals_kJ_per_mole_of_atoms": 0.55, "rivals_lowest_mixture_by_shares_of_the_atoms": {"Ag": 0.35, "Au3In2": 0.5, "AuIn2": 0.15}, "largest_move_of_an_atom_on_relaxing_angstrom": 0.54, "largest_strain_of_the_cells_shape_percent": 0.4, "passes_the_test_of_stability": true, "test_of_stability": "On relaxing, no atom moves by over 0.6 Å and the cell's shape strains by at most 12%. The crystal also lies at most 5 kJ for each mole of atoms above its rivals, or, if the compound without additives already lies above its own rivals, at most 5 kJ more than that.", "volume_cubic_angstrom_per_atom": 18.952, "density_g_per_cm3": 12.366, "structure_before_relaxing": {"cell_angstrom": [[8.6342, 0.0, 0.0], [0.0, 12.3948, 0.0], [0.0, -6.1974, 10.7342]], "symbols": ["Au", "Ag", "Au", "Au", "Ag", "Ag", "Ag", "Au", "Ag", "Au", "Au", "Au", "Ag", "Ag", "Ag", "Ag", "Ag", "Ag", "Au", "Ag", "Au", "Ag", "Au", "Ag", "Ag", "Ag", "Ag", "Ag", "Ag", "Ag", "Au", "Au", "Au", "Au", "Au", "Au", "Au", "Au", "Au", "Au", "Au", "Ag", "In", "In", "In", "In", "In", "In", "In", "In", "In", "In", "In", "In", "In", "In", "In", "In", "In", "In"], "fractional_positions": [[0.0, 0.0, 0.0], [0.5, 0.0, 0.0], [0.175, 0.33333, 0.66667], [0.825, 0.66667, 0.33333], [0.688, 0.33333, 0.66667], [0.312, 0.66667, 0.33333], [0.425, 0.013, 0.233], [0.575, 0.987, 0.767], [0.425, 0.767, 0.78], [0.575, 0.233, 0.22], [0.425, 0.22, 0.987], [0.575, 0.78, 0.013], [0.083, 0.037, 0.244], [0.917, 0.963, 0.756], [0.083, 0.756, 0.793], [0.917, 0.244, 0.207], [0.083, 0.207, 0.963], [0.917, 0.793, 0.037], [0.629, 0.087, 0.445], [0.371, 0.913, 0.555], [0.629, 0.555, 0.642], [0.371, 0.445, 0.358], [0.629, 0.358, 0.913], [0.371, 0.642, 0.087], [0.294, 0.108, 0.471], [0.706, 0.892, 0.529], [0.294, 0.529, 0.637], [0.706, 0.471, 0.363], [0.294, 0.363, 0.892], [0.706, 0.637, 0.108], [0.126, 0.108, 0.686], [0.874, 0.892, 0.314], [0.126, 0.314, 0.422], [0.874, 0.686, 0.578], [0.126, 0.578, 0.892], [0.874, 0.422, 0.108], [0.794, 0.139, 0.704], [0.206, 0.861, 0.296], [0.794, 0.296, 0.435], [0.206, 0.704, 0.565], [0.794, 0.565, 0.861], [0.206, 0.435, 0.139], [0.754, 0.022, 0.186], [0.246, 0.978, 0.814], [0.754, 0.814, 0.836], [0.246, 0.186, 0.164], [0.754, 0.164, 0.978], [0.246, 0.836, 0.022], [0.956, 0.14, 0.498], [0.044, 0.86, 0.502], [0.956, 0.502, 0.642], [0.044, 0.498, 0.358], [0.956, 0.358, 0.86], [0.044, 0.642, 0.14], [0.457, 0.167, 0.694], [0.543, 0.833, 0.306], [0.457, 0.306, 0.473], [0.543, 0.694, 0.527], [0.457, 0.527, 0.833], [0.543, 0.473, 0.167]]}, "structure_after_relaxing": {"cell_angstrom": [[8.6328, -0.0174, 0.0023], [-0.0253, 12.3341, 0.0161], [0.0154, -6.1531, 10.6717]], "symbols": ["Au", "Ag", "Au", "Au", "Ag", "Ag", "Ag", "Au", "Ag", "Au", "Au", "Au", "Ag", "Ag", "Ag", "Ag", "Ag", "Ag", "Au", "Ag", "Au", "Ag", "Au", "Ag", "Ag", "Ag", "Ag", "Ag", "Ag", "Ag", "Au", "Au", "Au", "Au", "Au", "Au", "Au", "Au", "Au", "Au", "Au", "Ag", "In", "In", "In", "In", "In", "In", "In", "In", "In", "In", "In", "In", "In", "In", "In", "In", "In", "In"], "fractional_positions": [[-0.00419, -0.0004, -0.00024], [0.4984, -0.00118, 0.0], [0.11581, 0.33375, 0.66632], [0.76301, 0.66849, 0.33467], [0.69328, 0.33286, 0.66661], [0.32648, 0.66399, 0.3316], [0.41566, 0.03063, 0.24178], [0.57338, 0.97246, 0.76099], [0.41321, 0.75991, 0.79008], [0.57292, 0.23631, 0.21767], [0.40958, 0.21147, 0.974], [0.57144, 0.78519, 0.02257], [0.06881, 0.04188, 0.25251], [0.92548, 0.95738, 0.75292], [0.06943, 0.7482, 0.79033], [0.92747, 0.24864, 0.2023], [0.06295, 0.21018, 0.95597], [0.92573, 0.7945, 0.04184], [0.59204, 0.08389, 0.46416], [0.39312, 0.91654, 0.53048], [0.59295, 0.5387, 0.62109], [0.39166, 0.46575, 0.38147], [0.59272, 0.37949, 0.91755], [0.39251, 0.61208, 0.083], [0.25999, 0.11576, 0.4768], [0.73674, 0.9192, 0.53895], [0.25966, 0.5244, 0.63736], [0.73649, 0.46147, 0.37931], [0.25953, 0.36019, 0.88348], [0.7353, 0.62066, 0.08168], [0.14108, 0.10383, 0.68966], [0.89253, 0.87141, 0.30306], [0.14329, 0.30815, 0.41137], [0.89206, 0.69662, 0.5688], [0.14373, 0.58708, 0.89488], [0.8951, 0.43642, 0.13215], [0.79633, 0.16442, 0.7526], [0.23673, 0.85836, 0.28466], [0.79623, 0.2467, 0.40969], [0.23592, 0.71917, 0.57538], [0.79605, 0.58738, 0.83511], [0.2311, 0.42483, 0.13987], [0.74559, 0.0161, 0.18312], [0.24788, 0.97421, 0.81279], [0.7448, 0.81394, 0.83157], [0.24771, 0.18341, 0.1578], [0.73882, 0.17064, 0.98335], [0.24791, 0.84038, 0.03007], [0.92645, 0.11816, 0.51609], [0.06404, 0.85559, 0.49134], [0.92669, 0.48159, 0.59933], [0.0652, 0.51087, 0.36664], [0.92702, 0.40022, 0.88392], [0.06435, 0.639, 0.14471], [0.46566, 0.16633, 0.70803], [0.56209, 0.82717, 0.28329], [0.46536, 0.29676, 0.46629], [0.56103, 0.71534, 0.54181], [0.46549, 0.53581, 0.83127], [0.56224, 0.45771, 0.17408]]}, "additives_sites": "One ordered arrangement, the lowest that the learned potential PET-MAD found on relaxing candidates. It also gave the starting volume.", "unused_percentage": "Where the design's additive is \"none\", nothing is added, and the percentage beside it has no effect.", "run_times": ["search of arrangements with the learned potential PET-MAD (60 atoms): 3,111 s on 16 vCPUs (Intel Xeon).", "r²SCAN relaxation of the cell (60 atoms): 5,227 s on 16 vCPUs (Intel Xeon).", "r²SCAN relaxation of the cell, 4 runs (60 atoms): 4,822 to 5,439 s each on 60 vCPUs (Intel Xeon).", "r²SCAN bands in the DFT code (60 atoms): 550 s on 60 vCPUs (Intel Xeon)."]}